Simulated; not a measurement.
{"step": "WBr5* → WBr4* + Br*", "covered_by": "Cl*, 8 in the cell, or 6.4 a nm²", "face": "tetragonal WSi₂(112)", "about": "Part of a network of reactions for the thermal atomic layer deposition of WSi2 on itself. The slab was cut from the crystal at rev-vdW-DF2's lattice (a = 3.226, c = 7.858 Å), and is 8.4 Å thick, with its lowest 57% of atoms held and Si outermost. In rev-vdW-DF2 it had the lowest surface energy of 19 endings of 9 low-index faces that aren't polar, each in its smallest cell, at chemical potentials midway between those of the film's equilibria with its two neighbouring solids. In rev-vdW-DF2's tests of this slab with Cl, CO and an adatom, a finer k-mesh than the energies' moved an energy of adsorption by up to 0.005 eV (0.3%), a wider cell (where the site was the same) by 0.04 eV (2.4%), and more held layers by 0.09 eV (5.5%), where the percentages are of those energies' mean size. Its outer atoms shift off their symmetric places, in patterns that lie within 0.02 eV a cell of one another. The film is taken to be this form of the crystal, though it may grow in another, or be amorphous.", "method": "Plane-wave PAW DFT in our DFT code. rev-vdW-DF2 made the structures and vibrations, from starts that learned potentials proposed, and r²SCAN+rVV10, optB88-vdW and RPBE are single points on those structures. optB88-vdW is close kin to rev-vdW-DF2, so their agreement shows little. RPBE has no dispersion, so it binds large fragments too weakly, to the slab and to each other. A star marks what is adsorbed. Energies are electronic, with no zero-point energy unless they say so. PET-MAD ran with D3 dispersion. The slab is W24Si60, with its lowest 48 atoms held, in a cell of 1.24 nm² by 27.5 Å, with a dipole correction. Its k-mesh is 2×2 shifted for structures and 3×3 for energies, which are extrapolated from a Gaussian smearing of 0.2 eV. Each energy had a search for lower electronic states. rev-vdW-DF2's also tested for a magnet, and the other methods have spin only where it found one. In a bond or a structure the slab's atoms are marked (s) and the layer's (l), and z is from the slab's highest atom under the layer alone. Atoms count as bonded within 1.22 times the sum of their covalent radii plus 0.1 Å, and hollows of different stacking aren't told apart. Wavenumbers are with the slab held still, so by the reduced mass the stretch of a bond to one of its atoms is too low, by up to about half where that atom is much the lighter. The layer is held still too, so the stretch of a heavy atom's bond to one of its light atoms can be several times too low. The layer's copies are spectators, and whatever the equation names is added to them. Every structure has that same count, which stay whole on the slab but are arranged anew, and its energy is taken against the layer alone, as its own search arranged it, which needn't be the lowest way. What is added can squeeze the spectators into the rest of a small cell, which can cost more than on a wide face at this coverage. Only a metal atom that is added, bare or in a complex, may bond to spectators, and not if one of its ligands is their like. Any other bond to one counts as another species, and so as another step. Whether such a layer would form, or last at a process's temperature, isn't tested here. Each reactant and product is at its lowest found, in a cell of its own with the whole layer. But WBr5* was sought by landing the free molecule, so a lower form may lie behind a barrier. A path may pass through such a form, and the values still count from the given one.", "the_layer_alone_in_rev-vdW-DF2": {"copies_by_their_bonds": {"Cl to 1 Si": 6, "Cl to 1 Si and 1 W": 2}, "it_rebuilds_the_face": "It moves atoms of the slab by up to about 1.3 Å."}, "search": "The learned potential PET-MAD began 18 scans and 40 guesses with the bonds half made, tried tops in 64 further arrangements of the spectators, and refined the lowest. DFT tried 1 of its lowest paths, and a lower one may exist. Moves between sites, of the spectators too, are taken to be faster than the step.", "known_errors": ["Against 15 barriers of small molecules on Ru, Rh, Ir and NiAl, derived from measurements (three are those of functionals that match molecular beams, one of them RPBE), the mean absolute error was 0.41 eV (46% of the mean size) in rev-vdW-DF2, 0.50 (55%) in r²SCAN+rVV10, 0.35 (39%) in optB88-vdW and 0.16 (18%) in RPBE. On average rev-vdW-DF2 put the 7 from the gas 0.56 eV (77%) too low, the 5 splittings on the surface 0.29 eV (31%) too low and the 3 recombinations 0.28 eV (22%) too high. In rev-vdW-DF2, 29 differences between them of over 0.2 eV (0.87 on average) were 58% off, and 86% had the right sign. So rev-vdW-DF2 missed our pass mark (0.2 eV and 25%, with differences under 50% off and 85% right in sign). RPBE met it. Trends between faces are barely tested. No measured case had a halogen, a precursor or a large ligand, or was on Mo or a silicide.", "In all 26 whole reactions that were checked against tabulated enthalpies (of metal halides, carbonyls and RuO₄), all four methods put the way from the gaseous precursor to the film too far uphill, by a mean 1.6 to 1.9 eV a molecule (47% to 57% of the mean size). Their spread doesn't show this error, and how it's shared among the steps is unknown.", "That check is of clean faces. Among spectators only two values were checked, water's binding among O on Ru and CO's barrier to burning among O on Rh (with 0.44 of a layer, against the measured 0.5), and the mean absolute error was 0.18 eV (20% of the mean size) in rev-vdW-DF2, 0.33 (37%) in r²SCAN+rVV10, 0.18 (21%) in optB88-vdW and 0.27 (30%) in RPBE. These are too few for a pass.", "A lower arrangement may exist. A fragment that is no step's reactant has seldom had such a start.", "Of 161 random states and tops on covered faces, a search twice as long from another seed found one lower by over 0.1 eV for 29 (18%), by 1.12 eV at most, and only a higher one for 25. It found one for 1 of the 2 that had none.", "In 14 random cases with no spin in the narrower cells, VASP's r²SCAN+rVV10 gave the saddles' heights over their two ends within 0.008 eV of this program's on average (1.0% of their mean size), and 0.04 eV at worst."], "outcome": "The top is a saddle that was converged on DFT's forces, with a negative curvature along its mode. DFT relaxations from its two sides gave the structures before and after it. Those could stop at 0.05 eV/Å, so either may be a shelf and no true minimum.", "top_above_the_reactants_eV": {"covered": {"rev-vdW-DF2": 0.19, "r²SCAN+rVV10": 0.18, "optB88-vdW": 0.16, "RPBE": 0.02, "range": "0.17 eV, 124% of their mean size (0.03 eV without RPBE)"}, "clean": {"rev-vdW-DF2": 0.11, "r²SCAN+rVV10": 0.09, "optB88-vdW": 0.09, "RPBE": -0.02}}, "top_above_the_free_molecule_eV": {"covered": {"r²SCAN+rVV10": -0.59, "optB88-vdW": -0.7, "RPBE": 0.98, "signs": "differ, but only by RPBE's"}, "clean": {"rev-vdW-DF2": -3.3, "r²SCAN+rVV10": -3.66, "optB88-vdW": -3.29, "RPBE": -1.77}}, "rise_of_the_top_from_the_clean_face_eV": {"rev-vdW-DF2": 2.81, "r²SCAN+rVV10": 3.07, "optB88-vdW": 2.59, "RPBE": 2.75, "range": "0.48 eV, 17% of their mean size (0.48 eV without RPBE)", "signs": "agree"}, "rates": {"about": "By transition-state theory, at kT/h over the highest in free energy of the top and the two sides, with no tunnelling, diffusion or count of equivalent paths. Where two fragments meet, a constant is per site, and is to be multiplied by both coverages. The adsorbate's atoms vibrate harmonically on a rigid slab, with imaginary modes and those under 50 cm⁻¹ raised to that, which understates the entropy of what is loosely bound. They leave out the layer's own vibrations and the entropy of its arrangements. The products apart have no energy here, so no rise to them is counted.", "°C": [200, 300, 400], "forward": {"rev-vdW-DF2_zero_point_change_to_the_top_eV": 0.0, "rev-vdW-DF2_prefactor_over_the_top_at_300_°C_per_s": "2.7e+12", "log10_rate_constant_per_s": {"rev-vdW-DF2": [10.4, 10.8, 11.0], "r²SCAN+rVV10": [10.6, 10.9, 11.1], "optB88-vdW": [10.8, 11.1, 11.3], "RPBE": [12.3, 12.3, 12.3], "range": [1.9, 1.5, 1.3], "range_without_RPBE": [0.4, 0.3, 0.3]}}, "from_the_gas": {"about": "Of an ideal gas that is trapped at every collision, and then either leaves or takes this step, on 15 sites a nm². It assumes a free way to where the path begins, which may be a ready hole in the layer, so the real chance may be orders of magnitude lower.", "collisions_per_site_and_s_at_10_Pa": [3300.0, 3000.0, 2800.0], "log10_chance_per_collision_if_the_way_in_is_free": {"rev-vdW-DF2": [-0.9, -1.6, -2.1], "r²SCAN+rVV10": [-0.2, -0.8, -1.4], "optB88-vdW": [0.0, -0.2, -0.7], "RPBE": [-16.6, -14.6, -13.1], "range": [16.6, 14.4, 12.4], "range_without_RPBE": [0.9, 1.4, 1.4]}}}, "in_rev-vdW-DF2": {"apart": {"WBr5*": "Br to 1 Si (×2); W to a spectator's Cl"}, "along_the_path": {"before": {"eV_against_the_top_on_the_structures_mesh": -0.17, "parting_W1–Br2_Å": 2.76, "bonded": "Br to 1 Si; W to a spectator's Cl"}, "top": {"eV_against_the_top_on_the_structures_mesh": 0.0, "parting_W1–Br2_Å": 3.58, "bonded": "Br to 1 Si; W to a spectator's Cl"}, "after": {"eV_against_the_top_on_the_structures_mesh": -0.1, "parting_W1–Br2_Å": 4.37, "bonded": "Br to 1 Si; W to a spectator's Cl"}}, "at_the_top": {"bonds_to_the_slab_Å": {"Br2–Si(s)": [2.3]}, "own_bonds_Å": {"W1–Br3": 2.43, "W1–Br4": 2.38, "W1–Br5": 2.42, "W1–Br6": 2.42}, "bader_charge_e": -0.37, "bader_charges_e": {"W1": 1.64, "Br2": -0.59, "Br3": -0.39, "Br4": -0.31, "Br5": -0.36, "Br6": -0.36}, "work_function_eV": {"the_layer_alone": 5.46, "with_it": 5.39}, "moment_of_the_cell_μB": 1.63, "wavenumbers_cm-1": "16i 18 28 38 47 56 64 72 72 78 86 96 100 177 220 248 263 270", "to_the_nearest_spectators_Å": ["W1–Cl(l) 2.59", "Br2–Cl(l) 3.50", "Br3–Cl(l) 3.51"], "structure_Å": "W1 0.00 0.00 3.79; Br2 -1.61 -2.33 1.60; Br3 -1.11 1.29 2.06; Br4 1.68 1.41 4.72; Br5 0.46 -2.27 4.48; Br6 -1.76 0.36 5.41; Si(s) -1.59 -1.93 -0.66; Cl(l) 1.64 -0.60 1.88; Cl(l) -4.75 -0.79 1.68; Cl(l) -1.67 4.70 1.42"}}, "notes": ["WBr5* is bound differently on the clean face (W to 2 Si and 1 W; Br to 1 Si (×4)), so the two faces' values are of unlike states.", "The two faces' tops are bound in unlike ways, so their difference includes a change of path.", "In RPBE the reactant lies above the free molecule at this structure, so barriers and rates from that state mean little there."], "doubts": ["The barrier to getting through the layer from the gas has no estimate here, and may be what limits this step.", "Some of these results are doubtful; see the notes after them."], "notes_on_the_results": {"doubts": ["WBr5*, with the layer, moves an atom of the slab by about 1.74 Å, so it doesn't simply lie on the face as that was cut.", "The top, with the layer, moves an atom of the slab by about 1.74 Å, so it doesn't simply lie on the face as that was cut."]}, "run_times": ["a search for a fragment's layers with the learned potential PET-MAD (102 atoms): 2,910 s on 16 vCPUs (AMD EPYC).", "anneals by molecular dynamics, and relaxations with a learned potential, and not DFT (92 atoms): 104 s on one shared H100.", "relaxations with a learned potential, and not DFT (92 atoms): 2 s on one shared H100.", "rev-vdW-DF2 relaxation of a slab in our DFT code, 5 runs (92 atoms): 60 to 84 s each on 16 vCPUs (AMD EPYC, Intel Xeon).", "rev-vdW-DF2 single point on a slab in our DFT code, with a search for lower electronic states, 4 runs (92 to 98 atoms): 41 to 503 s each on 16 vCPUs (AMD EPYC, Intel Xeon).", "a search for a fragment's poses with the learned potential PET-MAD (90 atoms): 1,563 s on 16 vCPUs (Intel Xeon).", "a search for a step's saddles with the learned potential PET-MAD, 2 runs (90 to 98 atoms): 1,384 to 1,406 s each on 16 vCPUs (AMD EPYC, Intel Xeon).", "a search for a fragment's poses among spectators with the learned potential PET-MAD (98 atoms): 1,740 s on 16 vCPUs (AMD EPYC).", "rev-vdW-DF2 search for a saddle and its ends in our DFT code, with the learned potential PET-MAD choosing the steps (98 atoms): 1,009 s on 16 vCPUs (Intel Xeon).", "r²SCAN+rVV10 single point on a slab in our DFT code, with a search for lower electronic states, 2 runs (92 to 98 atoms): 210 to 1,330 s each on 16 vCPUs (AMD EPYC, Intel Xeon).", "optB88-vdW single point on a slab in our DFT code, with a search for lower electronic states, 2 runs (92 to 98 atoms): 55 to 429 s each on 16 vCPUs (Intel Xeon).", "RPBE single point on a slab in our DFT code, with a search for lower electronic states, 2 runs (92 to 98 atoms): 40 to 212 s each on 16 vCPUs (AMD EPYC, Intel Xeon).", "rev-vdW-DF2 force constants of an adsorbate by finite differences in our DFT code (98 atoms): 1,200 s on 16 vCPUs (Intel Xeon)."]}